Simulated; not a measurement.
{"formula": "C14H10HgN6S2", "space_group": "C2/c", "property": "surface energy and band edges", "of": {"face": "(1 0 -1)", "termination": "half a plane of S, with 0.5 C (out of C3H) at 0.60 Å, half a plane of N at 0.97 Å, H (out of CH) at 1.60 Å, half a plane of Hg at 2.12 Å, CH at 2.28 Å, C (out of CH) at 2.67 Å, N at 2.79 Å, half a plane of N at 3.27 Å, C2.5H (out of C3H) at 3.66 Å, C2H at 4.07 Å, half a plane of S at 4.24 Å and N at 4.78 Å beneath it as cut"}, "method": {"name": "r²SCAN+rVV10 on a slab", "program": "dft"}, "notes": ["The cut isn't flat, but goes round some atoms.", "The cut breaks 1.4 Hg–N (2.46 Å) bonds per nm², for the two new faces together.", "The slab is bare and stoichiometric. A learned potential (PET-OMat) chose its cut and starting positions, from which r²SCAN+rVV10 relaxed it, with its middle held.", "The values leave out spin–orbit coupling.", "The remaining notes are on the crystal's structure and ground state.", "The gap in r²SCAN+rVV10 is typically 20 to 30% too narrow, by our tests."], "caution": "Some of these results are doubtful; see the notes after them.", "values": {"surface_energy_J_per_m2": null, "ionisation_energy_eV": null, "electron_affinity_eV": null}, "structure": {"cell": {"a": 14.257, "b": 6.982, "c": 16.333, "beta": 96.61}, "sites": [["Hg", "4e", 0, 0.008, 0.25], ["C", "8f", 0.0366, 0.4325, 0.6113], ["C", "8f", 0.041, 0.396, 0.1536], ["C", "8f", 0.0501, 0.3731, 0.9294], ["C", "8f", 0.0593, 0.1966, 0.9772], ["C", "8f", 0.1171, 0.3367, 0.3831], ["C", "8f", 0.1282, 0.4928, 0.9266], ["C", "8f", 0.2072, 0.0891, 0.8228], ["N", "8f", 0.0101, 0.0778, 0.5257], ["N", "8f", 0.0341, 0.2822, 0.3433], ["N", "8f", 0.2421, 0.1045, 0.8908], ["H", "8f", 0.0998, 0.3489, 0.6083], ["H", "8f", 0.1072, 0.3456, 0.1856], ["H", "8f", 0.1256, 0.1699, 0.0159], ["H", "8f", 0.176, 0.2399, 0.3804], ["H", "8f", 0.1961, 0.4537, 0.9588], ["S", "8f", 0.1619, 0.0666, 0.7249]], "relaxed_in": "r²SCAN+rVV10", "starting_structure": "a measured one from the Crystallography Open Database", "slab": {"atoms": 198, "thickness_A": 17.0, "surface_cell": {"a": 6.98, "b": 20.41, "gamma": 90.0}}}, "ground_state": {"method": "r²SCAN+rVV10", "program": "dft", "energy_above_hull_meV_per_atom": 309, "magnetic_order": "none"}, "notes_on_the_results": {"notes": ["More than 3.5 Å below the face, neighbouring atoms move 0.5 Å against each other as the slab relaxes, so it may no longer be a piece of this crystal. So its figures are unreliable, and none is given as a value."], "on_the_method": {"known_error": "None applies, since it gives no value."}}, "run_times": {"this_property": ["The learned potential PET-OMat, first guess at the structure, which DFT may not use (66 atoms): 22 s on 4 vCPUs (Intel Xeon).", "The learned potential PET-OMat, screening and relaxations of candidate slabs, 6 runs: from 11 s (at most 128 atoms) to 34 min (at most 200 atoms, 12 faces) on 16 vCPUs, summing to 57 min.", "r²SCAN+rVV10 single point, 12 runs: from 11 s (66 atoms, 24 k-points) to 2.4 min (198 atoms, 6 k-points, cell with vacuum) on 16 vCPUs, summing to 13 min.", "r²SCAN+rVV10 relaxation in a fixed cell, 6 runs (3 k-points, cell with vacuum): from 58 s (132 atoms, 11 steps) to 5.8 min (198 atoms, 24 steps) on 16 vCPUs, summing to 21 min.", "r²SCAN+rVV10 single point with band energies, 5 runs: from 5 s (66 atoms, 9 k-points, bands at 1 k-point) to 3.2 min (198 atoms, 3 k-points, bands at 11 k-points, cell with vacuum) on 16 vCPUs, summing to 8.8 min.", "HSE06 single point with band energies (66 atoms, 15 k-points, bands at 1 k-point): 40 s on 32 vCPUs (Intel Xeon).", "HSE06 single point (132 atoms, 2 k-points, cell with vacuum): 2.6 min on 16 vCPUs (Intel Xeon).", "Together these used 28 vCPU-hours.", "These runs were for 3 cuts of its faces together."]}}